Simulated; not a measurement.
{"formula": "SrAgTaS4", "space_group": "P2_1/m", "property": "refractive index and optical absorption", "method": {"name": "r²SCAN+rVV10 by independent particles, moved to HSE06's gap, without excitons, local fields, phonons or spin–orbit coupling", "program": "dft", "known_error": "In our tests on 54 crystals with direct gaps over 1.2 eV, it missed the refractive index measured below the gap by 3% on average, while Abbe numbers were about a quarter too high, and absorption near the edge was often only half the measured."}, "notes": ["The onsets share the error of HSE06's gap. In our tests on nine compounds of Cu with an early transition metal, HSE06 was usually too wide, by 0.3 eV on average, and in two such oxides of Ag it was within 0.25.", "Coordinates of k are in the reciprocal axes of the conventional cell.", "The remaining notes are on the crystal's structure and ground state.", "r²SCAN+rVV10 puts Cu's and Ag's filled d levels too high, so such a compound's gap is typically 0.6 to 1.1 eV too narrow, and can close."], "caution": "The crystal's structure or ground state is in some doubt; see the notes after the results.", "values": {"refractive_index_at_long_wavelengths": 2.44, "electronic_permittivity": 5.95, "refractive_index_at_589_nm": 2.61, "refractive_index_at_589_nm_by_polarisation": {"along b": 2.53, "at 15° from c": 2.6, "at 29° from a": 2.71}, "birefringence_at_long_wavelengths": 0.148, "birefringence_at_589_nm": 0.183, "abbe_number": 9.9, "onset_of_direct_absorption_at_1_per_μm_eV": 3.19, "onset_above_band_gap_eV": 0.31, "onset_of_direct_absorption_at_10_per_μm_eV": 3.32, "direct_absorption_at_589_nm_per_μm": 0, "efficiency_of_an_ideal_solar_cell_0.5_μm_thick_by_direct_absorption_percent": 2.6}, "structure": {"cell": {"a": 6.23, "b": 7.042, "c": 7.95, "beta": 104.18}, "sites": [["Ag", "2e", 0.2306, 0.25, 0.3979], ["Sr", "2e", 0.2721, 0.25, 0.9317], ["Ta", "2e", 0.7242, 0.25, 0.3173], ["S", "2e", 0.8953, 0.25, 0.0951], ["S", "2e", 0.9538, 0.25, 0.5877], ["S", "4f", 0.4836, 0.0012, 0.2637]], "relaxed_in": "r²SCAN+rVV10", "starting_structure": "a calculated one from the Alexandria database"}, "ground_state": {"method": "r²SCAN+rVV10", "program": "dft", "energy_above_hull_meV_per_atom": 74, "magnetic_order": "none"}, "notes_on_the_results": {"notes": ["Every transition is moved up by 0.68 eV, which makes the least direct gap 3.15 eV, as in HSE06. The band gap in HSE06 is 2.88 eV, and without phonons nothing is absorbed between the two.", "The transition across r²SCAN+rVV10's least direct gap, at a point near k = (0.01, 0.44, 0.49), is weak: its Kane energy 2|p|²/m is 0.03 eV, as a mean over polarisations. Several states lie at each end, and the Kane energy is summed over those at one end. The first transition at that point whose mean Kane energy is 1 eV or more lies 0.41 eV higher.", "The polarisations' onsets lie close together: their spread, from where one reaches 1 per μm to where all do, is 0.02 eV.", "Up to 10 eV, the mean ε₂, smoothed by 0.1 eV, has peaks of 6.9 at 3.8 eV, 7.2 at 4.3 eV and 7.1 at 7.4 eV.", "Sunlight (AM1.5G) offers 2.5 mA/cm² above the band gap of 2.88 eV, of which a film 500 nm thick on a mirror, with no reflection at its front, absorbs 1.1 by direct transitions. With only the radiative loss of a perfect absorber with that gap, a film's efficiency would be 2.6%.", "The remaining notes are on the crystal's structure and ground state.", "The crystal's relaxation moved far from the starting structure."]}, "run_times": {"this_property": ["HSE06 single point with band energies (14 atoms, 30 k-points, bands at 10 k-points): 27 s on 16 vCPUs (AMD EPYC).", "r²SCAN+rVV10 single point with independent-particle optics (14 atoms, 48 k-points, 24-point k-mesh for the optics, 149 bands, k·p interpolation between the k-points): 80 s on 4 vCPUs (AMD EPYC).", "r²SCAN+rVV10 single point with independent-particle optics (14 atoms, 48 k-points, 1 k-point for the optics, 45 empty bands): 34 s on 4 vCPUs (AMD EPYC).", "Together these used 15 vCPU-minutes."]}}